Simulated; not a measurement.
{"formula": "Hf2TaInC2", "space_group": "P6_3/mmc", "property": "Bader charges", "method": {"name": "r²SCAN, with Bader's analysis of the density", "program": "our DFT code", "known_error": "In our tests on over 100 crystals, our DFT code's and VASP's mean charges of an element differed by 0.01 e in the median, and by about 0.3 e at most, in perchlorates, where our DFT code's match a calculation with all the electrons."}, "notes": ["A Bader charge is not an oxidation state: in a salt it's usually smaller, and in an alloy it also counts how the atoms share the space.", "Our own script averages the atoms' charges, and gives any maximum of the density on a bond between two like atoms of a non-metal or metalloid to those atoms.", "Electrons between the atoms, as in an electride, count as an atom's unless the density has a maximum there.", "The values leave out spin–orbit coupling."], "structure": {"cell": {"a": 3.277, "c": 19.679}, "sites": [["Hf", "4f", "1/3", "2/3", 0.1239], ["Ta", "2a", 0, 0, 0], ["In", "2b", 0, 0, 0.25], ["C", "4f", "1/3", "2/3", 0.5652]], "relaxed_in": "r²SCAN", "starting_structure": "a calculated one, made by putting other elements into a structure from the Materials Project or the Crystallography Open Database and relaxing it with the learned potential PET-OMat"}, "values": {"mean_charges_e": {"Hf": 1.64, "Ta": 1.85, "In": -0.91, "C": -2.11}, "mean_basin_volumes_Å3": {"Hf": 13.8, "Ta": 11.6, "In": 26.9, "C": 12.8}}, "ground_state": {"method": "r²SCAN", "program": "our DFT code", "energy_above_hull_meV_per_atom": 3, "magnetic_order": "none"}, "run_times": {"this_property": ["Our DFT code, r²SCAN single point with Bader charges (12 atoms, 675 k-points): 32 s on 4 vCPUs (AMD EPYC)."]}}